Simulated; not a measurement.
{"molecule": "Fe(CO)2", "what": "The cross section and rate for the ionisation of dicarbonyliron by electrons, with its polarisability, in the gas", "formula": "C2FeO2", "ligands": {"CO": "carbonyl"}, "about": "Each species is calculated as one molecule in vacuum, in its lowest form found. Molecules are chosen to fill series, and some have never been made.", "series": ["The ions of M(CO)2, in the gas", "The ions of Fe(CO)L (L neutral), in the gas", "The ions of FeL2 (L neutral), in the gas", "The ions of FeHₙ(CO)2, in the gas", "The ions of FeFₙ(CO)2, in the gas", "The ions of FeClₙ(CO)2, in the gas", "The ions of FeBrₙ(CO)2, in the gas", "The ions of FeIₙ(CO)2, in the gas", "The ions of Fe(CO)ₙ, in the gas", "The ions of Fe(CO)2(NO)ₙ, in the gas"], "method": {"structure": "The lowest form found of the neutral, a triplet, from starts that the learned potential OrbMol-v2 proposed. It was relaxed in ωB97X-D3(BJ), in PySCF.", "cross_section": "The binary-encounter-Bethe (BEB) model of Kim and Rudd (Phys. Rev. A 50, 3954), a formula with no fitted constant, on the binding and kinetic energies of Hartree–Fock orbitals from PySCF 2.15.1. Those are in def2-TZVP. The level with the largest share (79%) of the orbital that ωB97X-D3(BJ)'s ion lacks is moved to ωB97M-V's vertical ionisation energy, as is any that lies above that, and the others keep Hartree–Fock's energies, which are often too deep. The rates depend strongly on those levels, so they're rougher than the peak. It's the total over all the ions that a collision gives, but leaves out excitation followed by autoionisation. Orbitals of like energies are listed together. Atoms beyond Ne have that basis uncontracted, and SBKJC core potentials, after Huo and Kim (Chem. Phys. Lett. 319, 576). Ionisation from those cores is left out.", "on_G₀W₀'s_levels": "The same sum, on ωB97X-D3(BJ)'s orbitals in that basis, with their binding energies from PySCF's G₀W₀ (density-fitted, by analytic continuation), and with no level moved. Each estimates a band of the photoelectron spectrum, without spin–orbit coupling, though beyond about 20 eV a real band often breaks up into satellites. Levels that DFT puts deeper than 40 eV only keep DFT's energies, and are marked so. A level's make-up is Löwdin's, in the free atoms' orbitals. Each spin has levels of its own, which only roughly stand for the ion's multiplets.", "dipole_and_polarisability": "ωB97M-V without its VV10 term, in PySCF, with all electrons in x2c-TZVPPall and diffuse functions. The polarisability is the electronic part alone, from the dipole in small static fields."}, "checks_against_measurements": ["On 1 measured peak cross section of a transition metal's compound, BEB on Hartree–Fock's levels is off by 0.30 Å² (2.0%), but that is too few to judge. BEB on G₀W₀'s levels is off by 9.7%.", "The rates, and the cross sections away from the peak, aren't checked.", "On 23 measured first photoelectron bands of transition metals' compounds (mostly closed shells), G₀W₀ is off by a mean of 0.25 eV (2.6%) and at most 0.7 eV, which passes the limit of 5% that was set beforehand. Their deeper levels aren't checked.", "On 16 measured polarisabilities (of hydrides, halides, three metallocenes and OsO4), ωB97M-V is off by a mean of 0.31 Å³ (3.6%), which passes the limit of 6% that was set beforehand, as do its trends. It had no case like this one, so this counts as unchecked."], "doubts": ["Some of these results are doubtful; see the notes after them."], "vertical_ionisation_energy_eV": {"ωB97M-V": 6.58, "PBE0-D3(BJ)": 6.55, "r²SCAN-D4": 6.66, "B2GP-PLYP-D3(BJ)": 6.94, "CCSD(T)": 6.75}, "Hartree–Fock_orbitals_[binding_eV,kinetic_eV,electrons]": [[4.9, 29.5, 1, "moved to the ionisation energy"], [8.5, 115.7, 2], [12.7, 131.1, 1], [15.0, 171.4, 2], [16.6, 48.9, 1], [17.0, 198.2, 2], [17.4, 52.0, 3], [17.7, 65.8, 2], [18.1, 54.4, 4], [18.9, 51.4, 1], [19.6, 84.8, 1], [22.3, 71.0, 3], [22.7, 67.0, 1], [41.5, 77.9, 4], [67.7, 102.3, 2], [69.6, 101.2, 1], [79.0, 104.9, 3], [109.6, 55.6, 1], [118.6, 56.6, 1], [309.7, 436.1, 4], [562.6, 794.4, 4]], "BEB_cross_section_Å²": {"8 eV": 0.272, "10 eV": 0.741, "12 eV": 1.18, "15 eV": 1.73, "20 eV": 2.8, "30 eV": 5.16, "50 eV": 7.46, "70 eV": 8.27, "100 eV": 8.49, "200 eV": 7.45, "500 eV": 4.83, "1000 eV": 3.07}, "its_peak": {"eV": 95, "Å²": 8.49}, "BEB_rate_coefficient_for_Maxwellian_electrons_m³_per_s": {"kT = 2 eV": {"value": 7.8e-16, "with_the_methods'_highest_and_lowest_ionisation_energies": [6.2e-16, 7.9e-16]}, "kT = 3 eV": {"value": 3.4e-15, "with_the_methods'_highest_and_lowest_ionisation_energies": [2.9e-15, 3.4e-15]}, "kT = 5 eV": {"value": 1.4e-14, "with_the_methods'_highest_and_lowest_ionisation_energies": [1.3e-14, 1.4e-14]}, "kT = 10 eV": {"value": 5.8e-14, "with_the_methods'_highest_and_lowest_ionisation_energies": [5.5e-14, 5.8e-14]}}, "on_G₀W₀'s_levels": {"G₀W₀_levels_[binding_eV,kinetic_eV,electrons,make-up]": [[6.2, 98.2, 1, "57% Fe 3d, 41% Fe 4s"], [7.3, 130.2, 2, "74% Fe 3d"], [7.8, 123.0, 1, "63% Fe 3d, 32% Fe 4s"], [9.0, 161.3, 2, "87% Fe 3d"], [10.2, 193.3, 2, "100% Fe 3d"], [14.4, 51.2, 2, "46% C 2s, 32% C 2p"], [16.0, 55.0, 9, "63% O 2p, 28% C 2p"], [16.1, 64.0, 1, "31% O 2p, 22% C 2p"], [19.1, 69.6, 4, "50% O 2p, 21% C 2s"], [35.0, 79.1, 4, "58% O 2s"], [60.8, 102.5, 3, "99% Fe 3p", "DFT's"], [62.9, 102.9, 1, "98% Fe 3p", "DFT's"], [65.0, 104.3, 2, "100% Fe 3p", "DFT's"], [96.2, 55.7, 1, "97% Fe 3s", "DFT's"], [99.5, 56.2, 1, "97% Fe 3s", "DFT's"], [282.9, 435.4, 4, "100% C 1s", "DFT's"], [525.5, 793.7, 4, "100% O 1s", "DFT's"]], "BEB_cross_section_Å²": {"8 eV": 0.22, "10 eV": 0.71, "12 eV": 1.26, "15 eV": 2.0, "20 eV": 3.76, "30 eV": 6.74, "50 eV": 9.56, "70 eV": 10.6, "100 eV": 10.9, "200 eV": 9.56, "500 eV": 6.21, "1000 eV": 3.93}, "its_peak": {"eV": 96, "Å²": 10.9}, "BEB_rate_coefficient_for_Maxwellian_electrons_m³_per_s": {"kT = 2 eV": 7.9e-16, "kT = 3 eV": 3.8e-15, "kT = 5 eV": 1.7e-14, "kT = 10 eV": 7.4e-14}, "agreement": "Its first level, at 6.25 eV, is 5% below ωB97M-V's vertical ionisation energy. Its peak is 28% above that on Hartree–Fock's levels, and its rate at kT = 3 eV is 10% above theirs."}, "in_ωB97M-V": {"dipole_moment_D": 0.01, "mean_polarisability_Å³": 13.8}, "atoms_in_ωB97X-D3(BJ)_Å": "Fe 0.000 0.000 0.000; C -0.845 1.036 1.243; O -1.372 1.682 2.018; C 0.845 -1.040 -1.240; O 1.371 -1.688 -2.013", "notes_on_the_results": {"doubts": ["CCSD(T) is unsure, since its triples move it by 0.60 eV for the vertical ionisation energy.", "In the reference determinant of CCSD(T), Fe(CO)2 is a mixture of spins (⟨S²⟩ is 2.26, against 2.00 for a pure triplet), which makes CCSD(T) and B2GP-PLYP-D3(BJ) less sure."]}, "run_times": ["ωB97X-D3(BJ) relaxations of a neutral species, with its vibrations, and its single points in four functionals and with spin–orbit coupling, and its ions at that structure, its Hartree–Fock orbitals and its dipole in small fields, in PySCF (5 atoms): 903 s on 4 vCPUs (AMD EPYC).", "ωB97X-D3(BJ) single points of a neutral and its cation, with the neutral's Hartree–Fock orbitals and G0W0 levels, in PySCF (5 atoms): 61 s on 4 vCPUs (AMD EPYC)."]}